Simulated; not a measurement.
{"formula": "VCoRhIr", "space_group": "Pmmm", "property": "magnetic moments under pressure", "method": {"name": "r²SCAN, from cells of slightly less and more volume with the shape and atoms relaxed, at 0 K", "program": "dft", "known_error": "In our tests of r²SCAN on three strongly magnetic metals, the net moment's fall with pressure was within 12% of the measured one in two of them, but three times too small in YFe₂, and in 29 crystals whose d ln m/d ln V was 1 or more, another meta-GGA found no magnetic order in half, and typically differed by a factor of two in the rest."}, "notes": ["The values leave out spin–orbit coupling.", "The remaining notes are on the crystal's structure and ground state.", "r²SCAN puts the magnetic metals Cr, Fe and Co too low in energy beside many of their compounds, so one that has been made can seem unstable, most of all where that element is among its competing phases.", "r²SCAN can give a metal moments that are too large, or that the real one lacks, and can choose the wrong order."], "values": {"log_moment_slope_with_log_volume": 2.62, "hydrostatic_bulk_modulus_GPa": 260}, "structure": {"cell": {"a": 3.592, "b": 3.787, "c": 3.783}, "sites": [["V", "1a", 0, 0, 0], ["Co", "1g", 0, 0.5, 0.5], ["Rh", "1d", 0.5, 0, 0.5], ["Ir", "1f", 0.5, 0.5, 0]], "relaxed_in": "r²SCAN", "starting_structure": "a calculated one from the Alexandria database"}, "ground_state": {"method": "r²SCAN", "program": "dft", "energy_above_hull_meV_per_atom": 44, "magnetic_order": "antiferromagnetic"}, "notes_on_the_results": {"notes": ["With 2% less and more volume (steps of 0.02 in ln V), and the shape and atoms relaxed, in the same magnetic order, the pressure changes by +5.43 and −4.96 GPa, which is a bulk modulus of 260 GPa. Each 1% of volume changes a by 0.28%, b by 0.38% and c by 0.34%.", "The integral of the spin density's size, which is 0.48 μB per atom, changes by −5.57% when squeezed and by +4.93% when stretched, so d ln m/d ln V is 2.62."]}, "run_times": {"this_property": ["r²SCAN relaxation in a fixed cell, 6 runs (16 atoms, 440 k-points, spin-polarised, 1 step): 32 to 77 s each on 16 vCPUs, summing to 4.4 min."]}}